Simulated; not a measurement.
{"formula": "LaTa2Ru2", "space_group": "I4/mmm", "property": "optical response and colour of a metal", "method": {"name": "r²SCAN", "program": "dft", "known_error": "In our tests on 21 metals, its reflectance near 633 nm missed the measured one by 4 percentage points in the median, but by 19 to 28 in copper, TiN and AuAl₂, and in an earlier test by 38 in VN."}, "notes": ["The spectrum is that of independent particles, without local fields or spin–orbit coupling. The free electrons' damping isn't calculated, but taken as 0.1 eV. The transitions between bands are smeared by 0.1 eV, and their lifetimes, which would smooth peaks and dips, are left out.", "A reflectance is a flat surface's at normal incidence, and the colour is that of its mirror reflection in daylight. They and ε are means over polarisations. The film is free-standing and has that mean ε, and the sunlight is AM1.5G. The sphere is far smaller than the wavelength, and a value for a range is a mean over photon energy. The dip is the lowest clear local minimum from 390 to 750 nm, and its place is only rough.", "r²SCAN misplaces the f levels of La, so the transitions from or to them are unreliable.", "The lowest plasmon is taken as the first energy at which ε₁ rises through zero with an ε₂ under 2, or under 5 if that zero is sharp. The strongest peak of energy loss can lie far higher. Over 8 eV ε₁ often grazes zero, so the plasmon can be many eV wide, and another zero could have counted. Its energy hasn't been tested against measurement."], "values": {"unscreened_plasma_energy_of_free_electrons_eV": 3.7, "least_unscreened_plasma_energy_over_polarisations_eV": 3.01, "polarisation_of_plasmon_and_onset": "across c", "lowest_plasmon_eV": 13.31, "interband_onset_eV": null, "reflectance_percent": {"450 nm": 50, "550 nm": 52, "633 nm": 52, "650 nm": 52}, "permittivity_at_633_nm": {"ε1": 4.0, "ε2": 22}, "dip_in_reflectance": {"wavelength_nm": 490, "reflectance_percent": 49}, "interband_ε2": {"0.5 eV": 55, "0.75 eV": 31, "1 eV": 28, "1.25 eV": 23, "1.5 eV": 24, "2 eV": 21, "3 eV": 19, "5 eV": 13}, "colour_CIELAB": {"L*": 77, "a*": 0, "b*": 1, "C*": 1}, "sunlight_absorbed_by_an_opaque_piece_percent": 45, "daylight_through_a_10_nm_film_percent": 22, "width_of_hyperbolic_range_eV": 0.0, "absorption_of_a_small_sphere_in_water_um2_per_um3": {"400 to 700 nm": 11, "700 to 1350 nm": 5.3}, "mean_interband_ε2_from_800_to_2500_nm": 29}, "structure": {"cell": {"a": 4.382, "c": 10.87}, "sites": [["La", "2a", 0, 0, 0], ["Ta", "4d", 0, 0.5, 0.25], ["Ru", "4e", 0, 0, 0.3751]], "relaxed_in": "r²SCAN", "starting_structure": "a calculated one from the Open Quantum Materials Database"}, "ground_state": {"method": "r²SCAN", "program": "dft", "energy_above_hull_meV_per_atom": 86, "magnetic_order": "none"}, "notes_on_the_results": {"notes": ["The free electrons' plasma energy is 3.70 eV (4.0 across c and 3.0 along c). The plasmon is given for light polarised across c, where the crystal conducts best. That polarisation's ε₁ first rises through zero at 1.21 eV, but with an ε₂ of 18 that is too damped to count as a plasmon. The lowest zero that is sharp, or has little loss, is the plasmon at 13.31 eV.", "For light polarised across c, the ε₂ of the transitions between bands is already over 1 at 0.3 eV, the lowest energy that is looked at, so no onset is given. A clear window, in which it stays under 1 just above the plasmon, is looked for only where the plasmon lies under 5 eV.", "At 633 nm, by axis, ε is 6.4 + 18i across c and −0.94 + 30i along c. Depending on the polarisation, it reflects 48% across c and 61% along c, a contrast of 13 points.", "The absorption of a small sphere of it in water has no strong, clear peak between 0.5 and 5 eV, but rises to 41 μm² per μm³ by 5 eV. The sphere's plasmon needs ε₁ near −3.5 and a small ε₂.", "From 0.62 eV to 1.21 eV, ε₁ is negative for one polarisation and positive for another, and that is the widest of several such stretches. But to count as hyperbolic it has to be larger in size than ε₂ in both, and no such range is 0.05 eV wide. Within that stretch it comes nearest at 0.84 eV, where ε is −20 + 29i across c and 22 + 33i along c."]}, "run_times": {"this_property": ["r²SCAN single point with independent-particle optics (5 atoms, 576 k-points, 99 bands, k·p interpolation between the k-points): 67 s on 4 vCPUs (AMD EPYC)."]}}